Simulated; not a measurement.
{"formula": "La2PdCuAs2O2", "space_group": "P-4m2", "property": "orbital make-up of the electronic states", "method": {"name": "r²SCAN, with Löwdin's projections of the states", "program": "our DFT code", "known_error": "In our tests on 61 crystals, our DFT code and VASP agreed within 0.05 eV on a centre and 1 point on a share nine times in ten, but another choice of orbitals often changes a share by 10 to 60% of itself, and typically moves a centre by 0.1 eV, or by 0.3 for an early metal's d and 0.7 for a metal's p."}, "notes": ["Our DFT code projects the states on free atoms' orbitals, made orthogonal by Löwdin's method, and our own script averages over energy, so counts and shares are approximate.", "A shell's centre is the mean energy of the middle 80% of its filled states, over all its element's atoms, and its marks are the means around their 10% and 90% points. Its count includes its share of the bonds, so a formally empty shell has one too.", "What a shell has below the lowest energy that is counted, as in the 2s bands of N, O and F, is left out, so its count can be short.", "Energies are from the Fermi level, and states are counted down to −12 eV, or −17 for As 4s. A shell may have gaps between its marks, so its centre is a mean and needn't be a level. Weight in a distant band can pull a mark far out, and the centre too.", "Densities of states are of both spins, and are converged to about 5%, except beside narrow peaks and in dips. Those at the Fermi level are averaged over about 0.1 eV, so beside a steep edge they take in its tail.", "The rest of the states lies in shells that aren't named, such as most elements' outer s, or in no orbital, as between the atoms. Most metals' empty p shells aren't projected on, so their neighbours' counts and shares take in part of that weight.", "The d shell of La is wide enough to take in part of the neighbours' states, so its weight in the filled states and at the Fermi level can be too high.", "The f shell of La is empty in the free atom, so its count is mixed in from other states, and its weight in the filled states and at the Fermi level depends much on the projection.", "The remaining notes are on the crystal's structure and ground state.", "r²SCAN binds monovalent Cu in oxides too weakly against divalent Cu and the metal, by about 0.1 eV for each Cu atom in our test against measurement. So it makes Cu₂O unstable against CuO and Cu, though the real one is stable."], "structure": {"cell": {"a": 4.174, "c": 8.434}, "sites": [["La", "2g", 0, 0.5, 0.36], ["Pd", "1a", 0, 0, 0], ["Cu", "1b", 0.5, 0.5, 0], ["As", "2g", 0, 0.5, 0.8458], ["O", "1c", 0.5, 0.5, 0.5], ["O", "1d", 0, 0, 0.5]], "relaxed_in": "r²SCAN", "starting_structure": "a calculated one from the Open Quantum Materials Database"}, "values": {"filled_shells": {"La 5d": {"electrons_per_atom": 1.4, "centre_eV": -4.0, "lower_mark_eV": -6.3, "upper_mark_eV": -1.4}, "La 4f": {"electrons_per_atom": 0.2, "centre_eV": -3.05, "lower_mark_eV": -4.4, "upper_mark_eV": -0.5}, "Pd 4d": {"electrons_per_atom": 9.2, "centre_eV": -3.79, "lower_mark_eV": -5.3, "upper_mark_eV": -1.6}, "Cu 3d": {"electrons_per_atom": 9.7, "centre_eV": -3.17, "lower_mark_eV": -4.3, "upper_mark_eV": -1.9}, "As 4s": {"electrons_per_atom": 1.7, "centre_eV": -11.36, "lower_mark_eV": -12.1, "upper_mark_eV": -6.5}, "As 4p": {"electrons_per_atom": 3.8, "centre_eV": -3.28, "lower_mark_eV": -5.4, "upper_mark_eV": -0.5}, "O 2p": {"electrons_per_atom": 4.7, "centre_eV": -3.84, "lower_mark_eV": -4.6, "upper_mark_eV": -2.9}}, "states_at_the_fermi_level_per_eV_per_atom": 0.36, "mean_states_per_eV_per_atom_in_ranges_from_the_fermi_level": {"−1.5 to 0 eV": 0.36, "−0.3 to 0 eV": 0.42, "0 to 0.3 eV": 0.34, "0 to 1.5 eV": 0.25}, "shares_at_the_fermi_level_percent": {"As 4p": 51, "Pd 4d": 17, "Cu 3d": 9, "La 5d": 9, "La 4f": 4, "O 2p": 3, "As 4s": 1, "the rest": 6}, "states_at_the_fermi_level_per_eV_per_atom_of_its_element": {"La 5d": 0.13, "La 4f": 0.055, "Pd 4d": 0.48, "Cu 3d": 0.27, "As 4s": 0.016, "As 4p": 0.74, "O 2p": 0.046}}, "ground_state": {"method": "r²SCAN", "program": "our DFT code", "energy_above_hull_meV_per_atom": 7, "magnetic_order": "none"}, "notes_on_the_results": {"notes": ["Within 1.5 eV of the Fermi level the density of states, per eV and atom and averaged over about 0.1 eV, is highest (0.44) at −1.45 eV. It stays above half of that from −1.68 to +0.88 eV, which reaches beyond those 1.5 eV. Within 1.5 eV of the Fermi level it is lowest (0.010) at the upper end of that range."]}, "run_times": {"this_property": ["Our DFT code, r²SCAN single point with density of states (8 atoms, 405 k-points, 2,048-point k-mesh for the density of states): 25 s on 16 vCPUs (AMD EPYC)."]}}